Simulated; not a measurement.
{"formula": "MgMnB2O5", "space_group": "P-1", "property": "infrared spectrum", "method": {"name": "r²SCAN+U (U = 1.7 eV on Mn), from the harmonic vibrations at Γ and the Born charges, with those charges from Berry phases, and with the electronic permittivity in HSE06", "program": "dft", "known_error": "In our tests of r²SCAN on 200 measured infrared and Raman lines of 41 crystals, half of the frequencies were within 1.6% and nine in ten within 7%, soft ones worst, but no intensity was compared with a measurement; none of those tests was on a magnet."}, "notes": ["In our tests HSE06's electronic permittivity was 5% below the measured one in MnO, and 7 to 25% below PBEsol+U's in four oxides.", "By symmetry, the optical modes are 27Ag, seen in Raman spectra alone; and 24Au, seen in infrared spectra alone.", "Only a few kinds of bond are examined in naming a mode's motion, so it may also stretch others.", "The lines are at their harmonic, transverse frequencies. Stability away from Γ wasn't calculated. Intensities are areas, averaged over directions and for a mole of the formula as it's written. A relative one has the largest as 100, and is null where symmetry forbids the line. Only the main shares of the kinetic energy are given.", "The remaining notes are on the crystal's structure and ground state.", "In our tests on oxides of divalent Mn or Ni, the gap in r²SCAN with a U was mostly too narrow, by up to 1.8 eV.", "r²SCAN+U can choose the wrong magnetic order, or give one to a crystal that really has none."], "caution": "Some of these results are doubtful; see the notes after them.", "structure": {"cell": {"a": 3.18, "b": 6.181, "c": 9.411, "alpha": 104.24, "beta": 89.98, "gamma": 92.13}, "sites": [["Mg", "2i", 0.2316, 0.3699, 0.0987], ["Mn", "2i", 0.2527, 0.7826, 0.6375], ["B", "2i", 0.3168, 0.3196, 0.6536], ["B", "2i", 0.3256, 0.8793, 0.165], ["O", "2i", 0.2117, 0.0905, 0.174], ["O", "2i", 0.2432, 0.2822, 0.5085], ["O", "2i", 0.2644, 0.52, 0.7512], ["O", "2i", 0.2645, 0.6953, 0.0519], ["O", "2i", 0.4681, 0.1407, 0.7044]], "relaxed_in": "r²SCAN+U (U = 1.7 eV on Mn)", "starting_structure": "a calculated one from the Materials Project"}, "values": {"infrared_active_lines": 24, "strongest_line_cm-1": 1400, "its_intensity_km_per_mol": 1880, "total_intensity_km_per_mol": 7080, "highest_polar_longitudinal_frequency_cm-1": 1547, "lines": [{"frequency_cm-1": 93, "symmetry": "Au", "relative_intensity": 2, "raman_active": false, "kinetic_energy": "O 45%, Mn 41%"}, {"frequency_cm-1": 95, "symmetry": "Ag", "relative_intensity": null, "raman_active": true, "kinetic_energy": "Mn 78%, O 20%"}, {"frequency_cm-1": 110, "symmetry": "Ag", "relative_intensity": null, "raman_active": true, "kinetic_energy": "Mn 55%, O 35%"}, {"frequency_cm-1": 129, "symmetry": "Ag", "relative_intensity": null, "raman_active": true, "kinetic_energy": "O 68%, Mn 16%"}, {"frequency_cm-1": 166, "symmetry": "Ag", "relative_intensity": null, "raman_active": true, "kinetic_energy": "O 65%"}, {"frequency_cm-1": 175, "symmetry": "Au", "relative_intensity": 4, "raman_active": false, "kinetic_energy": "O 73%, Mn 21%"}, {"frequency_cm-1": 182, "symmetry": "Au", "relative_intensity": 4, "raman_active": false, "kinetic_energy": "O 59%, Mg 22%, Mn 17%"}, {"frequency_cm-1": 182, "symmetry": "Ag", "relative_intensity": null, "raman_active": true, "kinetic_energy": "O 48%, Mn 38%"}, {"frequency_cm-1": 195, "symmetry": "Au", "relative_intensity": 3, "raman_active": false, "kinetic_energy": "O 47%, Mn 27%, Mg 23%"}, {"frequency_cm-1": 205, "symmetry": "Ag", "relative_intensity": null, "raman_active": true, "kinetic_energy": "O 45%, Mg 31%, Mn 18%"}, {"frequency_cm-1": 237, "symmetry": "Ag", "relative_intensity": null, "raman_active": true, "kinetic_energy": "O 47%, Mg 38%"}, {"frequency_cm-1": 243, "symmetry": "Au", "relative_intensity": 4, "raman_active": false, "kinetic_energy": "O 64%, Mn 24%"}, {"frequency_cm-1": 257, "symmetry": "Ag", "relative_intensity": null, "raman_active": true, "kinetic_energy": "O 84%", "motion": "turns B₂O₅ groups"}, {"frequency_cm-1": 260, "symmetry": "Au", "relative_intensity": 1, "raman_active": false, "kinetic_energy": "O 88%"}, {"frequency_cm-1": 271, "symmetry": "Ag", "relative_intensity": null, "raman_active": true, "kinetic_energy": "O 72%, Mn 15%", "motion": "turns B₂O₅ groups"}, {"frequency_cm-1": 272, "symmetry": "Au", "relative_intensity": 6, "raman_active": false, "kinetic_energy": "O 52%, Mn 37%"}, {"frequency_cm-1": 305, "symmetry": "Ag", "relative_intensity": null, "raman_active": true, "kinetic_energy": "O 50%, Mg 32%"}, {"frequency_cm-1": 313, "symmetry": "Ag", "relative_intensity": null, "raman_active": true, "kinetic_energy": "O 64%, Mg 32%", "motion": "stretches Mg–O"}, {"frequency_cm-1": 317, "symmetry": "Au", "relative_intensity": 7, "raman_active": false, "kinetic_energy": "O 78%", "motion": "bends B₂O₅ groups"}, {"frequency_cm-1": 318, "symmetry": "Ag", "relative_intensity": null, "raman_active": true, "kinetic_energy": "O 69%"}, {"frequency_cm-1": 327, "symmetry": "Au", "relative_intensity": 14, "raman_active": false, "kinetic_energy": "O 48%, Mg 43%", "motion": "stretches Mg–O"}, {"frequency_cm-1": 334, "symmetry": "Ag", "relative_intensity": null, "raman_active": true, "kinetic_energy": "O 54%, Mg 36%", "motion": "stretches Mg–O"}, {"frequency_cm-1": 345, "symmetry": "Au", "relative_intensity": 11, "raman_active": false, "kinetic_energy": "O 58%, Mg 29%", "motion": "stretches Mn–O and Mg–O"}, {"frequency_cm-1": 350, "symmetry": "Ag", "relative_intensity": null, "raman_active": true, "kinetic_energy": "O 66%, Mn 15%", "motion": "stretches Mn–O"}, {"frequency_cm-1": 352, "symmetry": "Au", "relative_intensity": 19, "raman_active": false, "kinetic_energy": "Mg 51%, O 40%", "motion": "stretches Mg–O"}, {"frequency_cm-1": 393, "symmetry": "Au", "relative_intensity": 14, "raman_active": false, "kinetic_energy": "O 48%, Mg 40%"}, {"frequency_cm-1": 398, "symmetry": "Ag", "relative_intensity": null, "raman_active": true, "kinetic_energy": "Mg 57%, O 36%", "motion": "stretches Mg–O"}, {"frequency_cm-1": 457, "symmetry": "Au", "relative_intensity": 1, "raman_active": false, "kinetic_energy": "O 79%", "motion": "bends B₂O₅ groups"}, {"frequency_cm-1": 460, "symmetry": "Ag", "relative_intensity": null, "raman_active": true, "kinetic_energy": "O 84%", "motion": "bends B₂O₅ groups"}, {"frequency_cm-1": 526, "symmetry": "Au", "relative_intensity": 1, "raman_active": false, "kinetic_energy": "O 76%, B 20%", "motion": "bends B₂O₅ groups"}, {"frequency_cm-1": 528, "symmetry": "Ag", "relative_intensity": null, "raman_active": true, "kinetic_energy": "O 76%", "motion": "bends B₂O₅ groups"}, {"frequency_cm-1": 598, "symmetry": "Au", "relative_intensity": 11, "raman_active": false, "kinetic_energy": "O 80%, B 19%", "motion": "bends B₂O₅ groups"}, {"frequency_cm-1": 622, "symmetry": "Ag", "relative_intensity": null, "raman_active": true, "kinetic_energy": "O 77%, B 21%", "motion": "bends B₂O₅ groups"}, {"frequency_cm-1": 674, "symmetry": "Au", "relative_intensity": 22, "raman_active": false, "kinetic_energy": "B 69%, O 31%", "motion": "bends B₂O₅ groups"}, {"frequency_cm-1": 688, "symmetry": "Ag", "relative_intensity": null, "raman_active": true, "kinetic_energy": "O 52%, B 46%", "motion": "bends B₂O₅ groups"}, {"frequency_cm-1": 694, "symmetry": "Ag", "relative_intensity": null, "raman_active": true, "kinetic_energy": "O 55%, B 44%", "motion": "bends B₂O₅ groups"}, {"frequency_cm-1": 698, "symmetry": "Au", "relative_intensity": 1, "raman_active": false, "kinetic_energy": "B 80%, O 20%", "motion": "bends B₂O₅ groups"}, {"frequency_cm-1": 701, "symmetry": "Ag", "relative_intensity": null, "raman_active": true, "kinetic_energy": "B 67%, O 32%", "motion": "bends B₂O₅ groups"}, {"frequency_cm-1": 702, "symmetry": "Au", "relative_intensity": 3, "raman_active": false, "kinetic_energy": "O 78%, B 22%", "motion": "bends B₂O₅ groups"}, {"frequency_cm-1": 825, "symmetry": "Au", "relative_intensity": 0, "raman_active": false, "kinetic_energy": "O 79%, B 19%", "motion": "stretches B–O symmetrically"}, {"frequency_cm-1": 836, "symmetry": "Ag", "relative_intensity": null, "raman_active": true, "kinetic_energy": "O 80%, B 19%", "motion": "stretches B–O symmetrically"}, {"frequency_cm-1": 1021, "symmetry": "Au", "relative_intensity": 9, "raman_active": false, "kinetic_energy": "O 94%", "motion": "stretches B–O symmetrically"}, {"frequency_cm-1": 1022, "symmetry": "Ag", "relative_intensity": null, "raman_active": true, "kinetic_energy": "O 93%", "motion": "stretches B–O symmetrically"}, {"frequency_cm-1": 1147, "symmetry": "Au", "relative_intensity": 89, "raman_active": false, "kinetic_energy": "B 54%, O 46%", "motion": "stretches B–O antisymmetrically"}, {"frequency_cm-1": 1180, "symmetry": "Ag", "relative_intensity": null, "raman_active": true, "kinetic_energy": "B 57%, O 43%", "motion": "stretches B–O antisymmetrically"}, {"frequency_cm-1": 1276, "symmetry": "Au", "relative_intensity": 34, "raman_active": false, "kinetic_energy": "B 68%, O 31%", "motion": "stretches B–O"}, {"frequency_cm-1": 1278, "symmetry": "Ag", "relative_intensity": null, "raman_active": true, "kinetic_energy": "B 66%, O 34%", "motion": "stretches B–O symmetrically"}, {"frequency_cm-1": 1386, "symmetry": "Ag", "relative_intensity": null, "raman_active": true, "kinetic_energy": "B 73%, O 27%", "motion": "stretches B–O antisymmetrically"}, {"frequency_cm-1": 1400, "symmetry": "Au", "relative_intensity": 100, "raman_active": false, "kinetic_energy": "B 75%, O 25%", "motion": "stretches B–O antisymmetrically"}, {"frequency_cm-1": 1456, "symmetry": "Ag", "relative_intensity": null, "raman_active": true, "kinetic_energy": "B 74%, O 26%", "motion": "stretches B–O antisymmetrically"}, {"frequency_cm-1": 1467, "symmetry": "Au", "relative_intensity": 16, "raman_active": false, "kinetic_energy": "B 71%, O 29%", "motion": "stretches B–O antisymmetrically"}]}, "ground_state": {"method": "r²SCAN+U", "program": "dft", "energy_above_hull_meV_per_atom": 0, "magnetic_order": "antiferromagnetic"}, "notes_on_the_results": {"notes": ["The second strongest line, at 1147 cm⁻¹, is 89% as strong as the strongest, so a small error could make them change places.", "The Born charges, as means over directions and each element's atoms, are 2.23 for Mg, 2.30 for Mn, 2.17 for B and −1.77 for O. A line's dipole needn't follow from the mean Born charges, since their principal values run from 0.87 to 2.92 for B and from −2.88 to −0.90 for O."]}, "run_times": {"this_property": ["r²SCAN+U finite-difference Γ-point phonons with their ground state (36 atoms, 32 k-points, spin-polarised): 12 min on 16 vCPUs (AMD EPYC).", "r²SCAN+U single point with Berry-phase polarisation, 55 runs (36 atoms, 48 k-points, spin-polarised): 12 to 40 s each on 16 vCPUs, summing to 27 min.", "HSE06 single point (36 atoms, 8 k-points, spin-polarised): 31 s on 16 vCPUs (AMD EPYC).", "HSE06 DFPT permittivity and Born charges with their ground state (36 atoms, 8 k-points, further k-points of its own for the field's response, spin-polarised): 4.1 min on 32 vCPUs (AMD EPYC).", "Together these used 13 vCPU-hours."]}}